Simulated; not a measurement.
{"formula": "RbAuTe4", "space_group": "C2/c", "property": "orbital make-up of the electronic states", "method": {"name": "r²SCAN+rVV10, with Löwdin's projections of the states", "program": "our DFT code", "known_error": "In our tests on 61 crystals, our DFT code and VASP agreed within 0.05 eV on a centre and 1 point on a share nine times in ten, but another choice of orbitals often changes a share by 10 to 60% of itself, and typically moves a centre by 0.1 eV, or by 0.3 for an early metal's d and 0.7 for a metal's p."}, "notes": ["Our DFT code projects the states on free atoms' orbitals, made orthogonal by Löwdin's method, and our own script averages over energy, so counts and shares are approximate.", "A shell's centre is the mean energy of the middle 80% of its filled states, over all its element's atoms, and its marks are the means around their 10% and 90% points. Its count includes its share of the bonds, so a formally empty shell has one too.", "Energies are from the valence-band top, and states are counted down to −12 eV, or −17 for Rb 4p, Te 5s and Te 5p. A shell may have gaps between its marks, so its centre is a mean and needn't be a level. Weight in a distant band can pull a mark far out, and the centre too.", "The shares of the highest filled and the lowest empty state are means over any states that are degenerate with them. Those within 0.3 eV can differ, since a flatter band nearby can outweigh that state.", "The rest of the states lies in shells that aren't named, such as most elements' outer s, or in no orbital, as between the atoms. Most metals' empty p shells aren't projected on, so their neighbours' counts and shares take in part of that weight.", "These states are calculated without spin–orbit coupling, which would split Au 5d, Rb 4p and Te 5p.", "The remaining notes are on the crystal's structure and ground state.", "Without spin–orbit coupling, a narrow gap in r²SCAN+rVV10 of a compound of Sb, Te, Hg or Tl can be too wide as well as too narrow."], "values": {"filled_shells": {"Rb 4p": {"electrons_per_atom": 6.0, "centre_eV": -11.26, "lower_mark_eV": -11.4, "upper_mark_eV": -11.1}, "Au 5d": {"electrons_per_atom": 9.5, "centre_eV": -4.65, "lower_mark_eV": -5.7, "upper_mark_eV": -3.3}, "Te 5s": {"electrons_per_atom": 1.9, "centre_eV": -11.02, "lower_mark_eV": -12.5, "upper_mark_eV": -6.9}, "Te 5p": {"electrons_per_atom": 4.3, "centre_eV": -2.39, "lower_mark_eV": -5.7, "upper_mark_eV": -0.5}}, "shares_within_0.3_eV_of_the_valence_band_top_percent": {"Te 5p": 92, "Au 5d": 3, "Te 5s": 1, "the rest": 3}, "shares_within_0.3_eV_of_the_conduction_band_bottom_percent": {"Te 5p": 77, "Au 5d": 12, "Te 5s": 6, "the rest": 5}, "shares_of_the_highest_filled_state_percent": {"Te 5p": 96, "Te 5s": 1, "the rest": 3}, "shares_of_the_lowest_empty_state_percent": {"Te 5p": 76, "Au 5d": 12, "Te 5s": 9, "the rest": 3}}, "structure": {"cell": {"a": 11.748, "b": 7.989, "c": 10.692, "beta": 117.99}, "sites": [["Rb", "4e", 0, 0.3864, 0.25], ["Au", "4a", 0, 0, 0], ["Te", "8f", 0.159, 0.1948, 0.7186], ["Te", "8f", 0.1967, 0.0048, 0.4435]], "relaxed_in": "r²SCAN+rVV10", "starting_structure": "a calculated one from the Alexandria database"}, "ground_state": {"method": "r²SCAN+rVV10", "program": "our DFT code", "energy_above_hull_meV_per_atom": 43, "magnetic_order": "none"}, "notes_on_the_results": {"notes": ["The highest energy at which Rb 4p holds most of the states is −11.12 eV, and the next band begins 0.20 eV above that."]}, "run_times": {"this_property": ["Our DFT code, r²SCAN+rVV10 single point with density of states (12 atoms, 5×5×5 k-mesh, 9×9×9 k-mesh for the density of states): 81 s on 16 vCPUs (Intel Xeon)."]}}